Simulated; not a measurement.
{"formula": "TiCo3", "space_group": "Pm-3m", "property": "magnetic moments under pressure", "method": {"name": "r²SCAN, from cells of slightly less and more volume with the shape and atoms relaxed, at 0 K", "program": "dft", "known_error": "In our tests of r²SCAN on three strongly magnetic metals, the net moment's fall with pressure was within 12% of the measured one in two of them, but three times too small in YFe₂, and in 29 crystals whose d ln m/d ln V was 1 or more, another meta-GGA found no magnetic order in half, and typically differed by a factor of two in the rest."}, "notes": ["The remaining notes are on the crystal's structure and ground state.", "r²SCAN puts the magnetic metals Cr, Fe and Co too low in energy beside many of their compounds, so one that has been made can seem unstable, most of all where that element is among its competing phases.", "r²SCAN can give a metal moments that are too large, or that the real one lacks, and can choose the wrong order."], "caution": "The crystal's structure or ground state is in some doubt; see the notes after the results.", "structure": {"cell": {"a": 3.587}, "sites": [["Ti", "1a", 0, 0, 0], ["Co", "3c", 0, 0.5, 0.5]], "relaxed_in": "r²SCAN", "starting_structure": "a measured one from the Crystallography Open Database"}, "values": {"log_moment_slope_with_log_volume": 1.17, "hydrostatic_bulk_modulus_GPa": 200}, "ground_state": {"method": "r²SCAN", "program": "dft", "energy_above_hull_meV_per_atom": 44, "magnetic_order": "ferrimagnetic"}, "notes_on_the_results": {"notes": ["With 2% less and more volume (steps of 0.02 in ln V), and the shape and atoms relaxed, in the same magnetic order, the pressure changes by +4.17 and −3.82 GPa, which is a bulk modulus of 200 GPa.", "The integral of the spin density's size, which is 1.31 μB per atom, changes by −2.35% when squeezed and by +2.33% when stretched, so d ln m/d ln V is 1.17. The net moment changes by −0.020 and +0.013 μB per formula unit.", "The remaining notes are on the crystal's structure and ground state.", "Learned potentials relaxed some other structures of this formula and put them higher, and DFT didn't calculate them, so one may still be lower."]}, "run_times": {"this_property": ["r²SCAN relaxation in a fixed cell, 3 runs (4 atoms, 4,394 k-points, spin-polarised, 1 step): 13 to 31 s each on 16 vCPUs, summing to 63 s."]}}